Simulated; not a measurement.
{"formula": "Ag4Cu6F19", "space_group": "I23", "property": "effective masses", "method": {"name": "r²SCAN without spin–orbit coupling or phonons, as the bare bands' conductivity masses, averaged over each edge's carriers at 300 K", "program": "The DFT code and BoltzTraP2 26.3.1"}, "notes": ["The distance to the next band is the least at one k-point, among the states within 0.1 eV of the edge.", "Spin–orbit coupling splits a degenerate valence top, and in our tests on nine cubic crystals made the holes' density-of-states mass 1.8 times lighter.", "The moments are held in their order, which a real crystal may have lost at 300 K. Another order, even of nearly the same energy, can halve or double a heavy mass.", "Values are capped at 50 mₑ. A heavier mass is only rough, and the interpolation's noise can make it far too light.", "The remaining notes are on the crystal's structure and ground state.", "r²SCAN can choose the wrong magnetic order, or give one to a crystal that really has none."], "caution": "Some of these results are doubtful; see the notes after them.", "structure": {"cell": {"a": 9.133}, "sites": [["Ag", "8c", 0.1464, 0.1464, 0.1464], ["Cu", "12e", 0.1673, 0.5, 0], ["F", "2a", 0, 0, 0], ["F", "12d", 0.3597, 0, 0], ["F", "24f", 0.0042, 0.2948, 0.3267]], "relaxed_in": "r²SCAN", "starting_structure": "a calculated one from the Alexandria database"}, "values": {"electron_mass_mₑ": "over 50", "electron_density_of_states_mass_mₑ": 33, "effective_density_of_conduction_states_at_300_K_per_cm3": 4.8e+21, "distance_to_the_next_conduction_band_of_its_spin_eV": 0.0, "hole_mass_mₑ": 32, "hole_density_of_states_mass_mₑ": 15, "effective_density_of_valence_states_at_300_K_per_cm3": 1.5e+21, "distance_to_the_next_valence_band_of_its_spin_eV": 0.0}, "ground_state": {"method": "r²SCAN", "program": "dft", "energy_above_hull_meV_per_atom": 42, "magnetic_order": "antiferromagnetic"}, "notes_on_the_results": {"notes": ["Electrons: 410 mₑ in all directions. Their density-of-states mass, with all bands and valleys, is 33.1 mₑ. At the edge's own wavevector, the next band of its spin lies 0.02 eV higher. Among the states within 0.1 eV of the edge, that vertical distance falls to zero.", "Two bands of one spin meet at the valence top, to within 5 meV.", "The gap of these bands, 0.19 eV, is well under HSE06's, 0.79, but HSE06 can overstate the gaps of such compounds, so either may be the nearer.", "The real crystal may be a metal, without these band edges.", "The magnetic cell is twice as large as the crystal's primitive cell. That folds the bands, so the next band can be the same one, brought from another wavevector.", "A check of the slopes at some points suggests that the interpolation makes the electrons about 9% too light.", "The remaining notes are on the crystal's structure and ground state.", "Without a U, the gap in r²SCAN of a compound with moments on an open d shell can be several times too narrow."], "on_the_method": {"known_error": "We have no test on magnets or on bands as narrow as its electrons' and holes', whose masses depend strongly on the functional, and whose real carriers often hop as small polarons."}}, "run_times": {"this_property": ["r²SCAN single point with band energies, 9 runs (58 atoms, 128 k-points, spin-polarised): from 44 s (bands at 11 k-points) to 12 min (bands at 104 k-points) on 16 vCPUs, summing to 47 min.", "BoltzTraP2, band interpolation and Boltzmann transport (58 atoms, 28 bands, 14 irreducible k-points): 5 s on 4 vCPUs (AMD EPYC).", "Together these used 13 vCPU-hours."]}}